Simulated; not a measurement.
{"formula": "YPt4Ge12", "space_group": "Im-3", "property": "relaxed structure and formation energy", "method": {"name": "r²SCAN", "program": "dft", "known_error": "On alloys and other crystals with few anions or none in our tests, it missed measured formation enthalpies by 0.05 eV per atom and volumes by 1.5% on average. Its competing phases and elements may have used any of our builds. Put on one zero, their energies agreed within 0.13 meV per atom in nine of ten, but about one magnetic run in fifty ended in another state."}, "notes": ["A learned potential took the relaxation's first steps, and DFT finished it. No distortion of lower symmetry was looked for, except any that an order of spins or orbitals brings, so the crystal may be unstable against one.", "The values with spin–orbit coupling rest on a further run, with no atom moved. All the others leave it out.", "The hull is built from a list of measured and predicted phases of these elements, in the same method. Most of those were relaxed by a learned potential and then loosely by DFT, which in a few left the potential's cell as it was.", "In our tests the cohesive energies of 22 transition metals missed by 0.4 eV per atom on average, and a compound carries its elements' errors in proportion.", "The states at the Fermi level are averaged over about 0.1 eV.", "The formation energy is relative to hcp Y (ferromagnetic in r²SCAN, unlike the real metal; the moments lower that metal by about 40 meV per Y atom), fcc Pt and diamond Ge.", "Our list of phases has no other structure of this formula, so none was compared."], "structure": {"cell": {"a": 8.632}, "sites": [["Y", "2a", 0, 0, 0], ["Pt", "8c", 0.25, 0.25, 0.25], ["Ge", "24g", 0, 0.1497, 0.3536]], "relaxed_in": "r²SCAN", "before_relaxation": {"source": "a calculated one from the Alexandria database", "space_group": "Im-3", "cell": {"a": 8.71}, "sites": [["Y", "2a", 0, 0, 0], ["Pt", "8c", 0.25, 0.25, 0.25], ["Ge", "24g", 0, 0.1499, 0.3535]]}}, "values": {"formation_energy_eV_per_atom": -0.344, "energy_above_hull_meV_per_atom": 57, "cohesive_energy_eV_per_atom": 4.66, "band_gap_eV": 0.0, "states_at_fermi_level_per_eV_per_atom": 0.52, "unenhanced_sommerfeld_coefficient_mJ_per_K2_per_mol_of_atoms": 1.23, "density_g_per_cm3": 8.99, "volume_Å3_per_atom": 18.91, "magnetic_order": "none", "formation_energy_with_spin_orbit_eV_per_atom": -0.338, "band_gap_with_spin_orbit_eV": 0.0, "states_at_fermi_level_with_spin_orbit_per_eV_per_atom": 0.49, "dimensions_of_bonding": 3, "is_polar": false, "nearest_neighbours_Å": {"Pt–Ge": 2.49, "Y–Ge": 3.31}, "neighbours": {"Y": "12 Ge at 3.31 Å", "Pt": "6 Ge at 2.49 Å [octahedron, angles 82 to 98°]", "Ge": "2 Pt at 2.49 Å, 2 Ge at 2.53 and 2.58 Å and 1 Y at 3.31 Å [4 more Ge at 3.28 Å]"}, "shortest_distances_of_other_pairs_Å": {"Y–Pt": 3.74}, "lowest_mixture_of_other_formulas": [{"formula": "Pt2Ge3", "space_group": "Pnma", "share_of_atoms": 0.441, "formation_energy_eV_per_atom": -0.408, "structure_is_from": "the Materials Project"}, {"formula": "Ge", "share_of_atoms": 0.324}, {"formula": "YPtGe2", "space_group": "Immm", "share_of_atoms": 0.235, "formation_energy_eV_per_atom": -0.937, "structure_is_from": "the Materials Project"}], "energy_above_that_mixture_meV_per_atom": 57}, "notes_on_the_results": {"notes": ["The relaxed crystal is itself among the listed phases, one built by analogy with a form of CePt₄Ge₁₂.", "No moments survive from a start with parallel spins."]}, "run_times": {"relaxation_and_ground_state": ["The learned potential PET-MAD, first guess at the structure, which DFT may not use (17 atoms): 11 s on 4 vCPUs (AMD EPYC).", "r²SCAN single point, 4 runs (17 atoms): from 14 s (5×5×5 k-mesh, light settings) to 31 s (256 k-points) on 4 vCPUs (Intel Xeon), summing to 84 s.", "r²SCAN relaxation (17 atoms, 5×5×5 k-mesh, 5 steps): 12 s on 16 vCPUs (Intel Xeon).", "r²SCAN single point with band energies (17 atoms, 6×6×6 k-mesh, bands at 59 k-points): 19 s on 16 vCPUs (Intel Xeon).", "r²SCAN single point with density of states (17 atoms, 4×4×4 k-mesh, 8×8×8 k-mesh for the density of states): 13 s on 16 vCPUs (Intel Xeon).", "r²SCAN+SOC single point with density of states (17 atoms, 4×4×4 k-mesh, 8×8×8 k-mesh for the density of states): 44 s on 16 vCPUs (Intel Xeon).", "Together these used 30 vCPU-minutes."]}}